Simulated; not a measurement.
{"formula": "Bi2W2O9", "space_group": "Pbcn", "property": "point defect", "of": {"defect": "interstitial O"}, "method": {"name": "HSE06 supercell at one k-point, with the atoms held where r²SCAN left them after a search in PBEsol, and corrected for its size", "program": "VASP 6.6.1, with our DFT code for the band gap and the permittivities, and pydefect 0.10.1 for the correction", "known_error": "This sort of defect wasn't checked systematically, but donors' levels deeper than 0.1 eV were 0.3 eV from measured ones on average, and anion vacancies' 0.5 eV."}, "notes": ["Charges from +4 to −2 were calculated, in a supercell of 208 atoms whose images lie 10.9 Å apart. There, at one mean-value k-point, away from Γ, VASP relaxed 24 defect structures with PBEsol, and then, with r²SCAN, the best at each charge that the defect held. A relaxation stops, often at its first step in the second functional, once it is predicted to gain under 4 meV more in the first or 8 meV in the second, and that gain is counted. One that runs out of steps may have up to 50 meV left. The size correction (after Kumagai and Oba) uses a static permittivity of 31 to 56 by axis.", "Each charge's spin was chosen at a k-point that splits degenerate levels, and in PBEsol unless another came close there, so a higher one may be the true one. Only its likeliest places were calculated, so a lower one may have been missed. Only the nearest neighbours are listed, so longer bonds may be left out.", "In such a compound of Bi and W, HSE06's gap may be too wide as well as too narrow, and the levels' depths err with it."], "caution": "Some of these results are doubtful; see the notes after them.", "structure": {"cell": {"a": 23.836, "b": 5.436, "c": 5.458}, "sites": [["Bi", "8d", 0.1963, 0.2282, 0.1342], ["W", "8d", 0.0764, 0.2543, 0.6666], ["O", "4c", 0, 0.6911, 0.25], ["O", "8d", 0.0655, 0.0424, 0.4254], ["O", "8d", 0.0879, 0.4694, 0.9937], ["O", "8d", 0.1515, 0.1809, 0.7268], ["O", "8d", 0.2498, 0.012, 0.4141]], "relaxed_in": "r²SCAN", "starting_structure": "a measured one from the Crystallography Open Database"}, "values": {"host_band_gap_eV": 3.57, "stable_charges": null, "transition_levels": [{"charges": "+3/+1", "above_valence_band_eV": null, "below_conduction_band_eV": null}, {"charges": "+1/0", "above_valence_band_eV": 1.08, "below_conduction_band_eV": 2.48}, {"charges": "0/-2", "above_valence_band_eV": 2.18, "below_conduction_band_eV": 1.39}]}, "ground_state": {"method": "r²SCAN", "program": "our DFT code", "energy_above_hull_meV_per_atom": 0, "magnetic_order": "none"}, "notes_on_the_results": {"notes": ["VASP then ran HSE06 on seven of the defect's structures and on the perfect cell, with the atoms held. Those are the states that were stable in r²SCAN or might become so, and the hybrid hasn't tested any other charge. The valence-band top is the perfect cell's highest level, moved by r²SCAN's step from its k-point to the true top, and the gap of 3.6 eV is HSE06's by our DFT code. These values leave out spin–orbit coupling, which narrows the ground state's gap by 0.09 eV.", "At a charge of +2 it was run only without spin, between two states that have spin. So a lower state there may have been missed, and the level that skips it isn't settled.", "As the Fermi level rises through the gap, the defect's charge seems to go from +3 to +1, then 0, then −2. (+3/+1) isn't settled, and came out 0.75 eV above the valence-band top and 2.82 eV below the conduction-band bottom. It takes more than one electron at once, but there the charge +2 lies 0.06 eV higher, so near that a negative U isn't shown. (+1/0) lies 1.08 eV above the valence-band top and 2.48 eV below the conduction-band bottom. (0/−2) lies 2.18 eV above the valence-band top and 1.39 eV below the conduction-band bottom. It takes more than one electron at once (negative U), and there the charge −1 lies 0.18 eV higher.", "Counting from the valence-band top, the study from r²SCAN's energies, in the same gap, has (+4/+3) at 0.39 eV; (+3/+2) at 0.50 eV; (+2/+1) at 0.78 eV; (+1/0) at 1.13 eV; (0/−2) at 2.08 eV.", "At a charge of −2, it has 1 W at 1.93 Å, 2 Bi at 2.28 to 2.32 Å and 2 O at 2.31 Å. At a charge of 0, it has 1 O at 1.47 Å. At a charge of +1, with one unpaired electron and 77% of the atoms' spin on two O, it has 1 O at 1.39 Å. At a charge of +3, with one unpaired electron and 81% of the atoms' spin on three O, it has 2 O at 1.35 to 1.39 Å, and one Bi atom has moved 1.0 Å away from it.", "At a charge of +1, HSE06 leaves a force of 2.7 eV/Å, net of any in the perfect cell, on an atom, so that state might gain up to some tenths of an eV by relaxing.", "The remaining notes are on the crystal's structure and ground state.", "The crystal's relaxation began in space group Pna2_1 with 52 atoms in the primitive cell, and ended within 0.03 Å of the higher symmetry of space group Pbcn.", "Without spin–orbit coupling, a wide gap in r²SCAN of an oxide of Bi is typically within about 10% of the measured edge of absorption."]}, "run_times": {"this_property": ["Our DFT code, r²SCAN single point (52 atoms, 18 k-points): 45 s on 4 vCPUs (AMD EPYC).", "Our DFT code, r²SCAN single point (52 atoms, 50 k-points): 35 s on 16 vCPUs (AMD EPYC).", "Our DFT code, HSE06 single point with band energies (52 atoms, 18 k-points, bands at 4 k-points): 6.8 min on 32 vCPUs (AMD EPYC).", "Our DFT code, r²SCAN single point with band energies (52 atoms, 30 k-points, bands at 4 k-points): 36 s on 16 vCPUs (AMD EPYC).", "Our DFT code, r²SCAN DFPT Γ-point phonons, permittivity and Born charges with their ground state (52 atoms, 24 k-points, further k-points of its own for the field's response): 12 min on 16 vCPUs (AMD EPYC).", "pydefect, finite-size charge corrections, 31 runs: 2 to 6 s each on 4 vCPUs, summing to 1.9 min.", "Its runs, timed or not, include those on the perfect crystal, and the semilocal search for the defect's structures."]}}